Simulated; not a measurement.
{"formula": "Ag3Au3Ga2", "space_group": "Cmcm", "property": "Bader charges", "method": {"name": "r²SCAN, with Bader's analysis of the density", "program": "our DFT code", "known_error": "In our tests on over 100 crystals, our DFT code's and VASP's mean charges of an element differed by 0.01 e in the median, and by about 0.3 e at most, in perchlorates, where our DFT code's match a calculation with all the electrons."}, "notes": ["Sites are numbered by element in the order of the structure's list, and are given only where an element's atoms differ by 0.05 e or more.", "A Bader charge is not an oxidation state: in a salt it's usually smaller, and in an alloy it also counts how the atoms share the space.", "Our own script averages the atoms' charges, and gives any maximum of the density on a bond between two like atoms of a non-metal or metalloid to those atoms.", "Electrons between the atoms, as in an electride, count as an atom's unless the density has a maximum there.", "The values leave out spin–orbit coupling."], "values": {"mean_charges_e": {"Ag": 0.14, "Au": -0.54, "Ga": 0.6}, "charges_of_unlike_sites_e": {"Ag1": 0.09, "Ag2": 0.16, "Au1": -0.5, "Au2": -0.56}, "mean_basin_volumes_Å3": {"Ag": 17.4, "Au": 20.9, "Ga": 13.8}}, "structure": {"cell": {"a": 4.347, "b": 9.656, "c": 13.584}, "sites": [["Ag", "4c", 0, 0.2183, 0.25], ["Ag", "8f", 0, 0.4358, 0.1011], ["Au", "4c", 0, 0.9257, 0.25], ["Au", "8f", 0, 0.1186, 0.0583], ["Ga", "8f", 0, 0.2583, 0.6121]], "relaxed_in": "r²SCAN", "starting_structure": "a calculated one from the Alexandria database"}, "ground_state": {"method": "r²SCAN", "program": "our DFT code", "energy_above_hull_meV_per_atom": 60, "magnetic_order": "none"}, "run_times": {"this_property": ["Our DFT code, r²SCAN single point with Bader charges (16 atoms, 324 k-points): 25 s on 16 vCPUs (Intel Xeon)."]}}